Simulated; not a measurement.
{"material": "amorphous Si₇₃Mg₁₅Y₁₂ oxide", "nominal_atomic_percent": {"Mg": 5.38, "O": 64.16, "Si": 26.16, "Y": 4.3}, "how_its_cells_were_made": "The learned potential PET-MAD-S 1.6 cooled 6 melts of about 100 atoms (starting temperature 3800 to 4300 K) at 83 to 95 K/ps, with its pressure corrected to DFT's, to 45% of their starting temperature, and then to 300 K in a few ps. VASP, in r²SCAN+rVV10 without spin, then relaxed each glass's atoms and volume at 0 K. Springs kept the hot anions from pairing. So fast a quench leaves more disorder than a real glass has, and the composition may really crystallise or unmix.", "cell": "Number 2 of 6. One cell's values scatter about the glass's.", "atoms_in_the_cell": {"Mg": 6, "O": 64, "Si": 26, "Y": 4}, "structure": {"method": "A learned potential's quench, last relaxed in r²SCAN+rVV10 by our DFT code.", "cubic_cell_side_angstrom": 11.02, "positions_angstrom": {"Mg": [[2.55, 5.99, 0.8], [3.92, 3.08, 6.78], [6.52, 4.39, 5.98], [3.67, 8.57, 8.68], [0.47, 6.57, 9.35], [2.38, 1.39, 8.71]], "O": [[8.82, 0.84, 2.97], [3.19, 1.64, 10.72], [10.04, 6.52, 2.74], [1.63, 8.15, 9.2], [6.07, 3.33, 7.53], [2.31, 10.42, 2.93], [6.11, 6.69, 10.72], [1.87, 3.42, 6.02], [1.5, 8.57, 5.33], [10.94, 10.2, 9.53], [4.19, 0.93, 4.18], [4.56, 0.0, 1.73], [6.83, 1.57, 4.44], [5.55, 7.22, 8.3], [6.42, 8.95, 0.94], [4.37, 7.14, 1.62], [8.74, 8.7, 2.3], [1.67, 9.6, 0.47], [2.97, 5.72, 9.97], [0.46, 8.65, 2.56], [10.97, 0.04, 1.75], [9.94, 8.4, 4.64], [9.31, 2.08, 5.25], [5.05, 3.29, 5.19], [5.02, 10.01, 8.52], [2.64, 1.86, 2.29], [5.37, 2.71, 2.66], [10.73, 9.43, 7.0], [10.19, 3.81, 10.05], [5.56, 4.01, 9.97], [3.63, 7.59, 4.09], [4.69, 5.24, 3.26], [5.74, 6.25, 5.83], [8.46, 10.69, 0.69], [8.54, 8.31, 10.58], [8.99, 4.04, 7.77], [3.65, 3.98, 1.13], [1.56, 5.6, 2.41], [7.9, 5.18, 9.98], [4.23, 8.62, 10.58], [10.73, 4.95, 6.04], [8.22, 5.73, 5.99], [8.95, 11.02, 7.9], [2.04, 6.0, 5.42], [6.3, 4.68, 1.29], [0.22, 10.84, 4.83], [6.53, 0.35, 6.93], [0.47, 0.96, 7.65], [6.23, 7.48, 3.47], [1.21, 3.1, 0.41], [3.98, 5.2, 7.47], [9.71, 6.51, 8.1], [2.56, 10.51, 9.27], [0.37, 6.3, 0.27], [2.91, 3.26, 8.58], [7.75, 2.65, 9.57], [10.29, 4.3, 1.66], [9.72, 1.96, 0.7], [5.57, 1.35, 9.22], [3.58, 7.68, 6.72], [8.31, 10.62, 5.27], [7.63, 8.84, 7.01], [1.43, 5.33, 7.93], [3.89, 1.13, 7.24]], "Si": [[0.11, 5.72, 1.77], [9.46, 5.37, 6.96], [5.34, 2.1, 4.18], [1.3, 4.89, 6.32], [0.1, 9.37, 5.42], [8.06, 9.12, 0.85], [9.48, 0.61, 1.53], [10.55, 10.7, 8.03], [10.06, 8.08, 3.01], [4.79, 6.57, 7.07], [5.19, 0.41, 7.83], [4.78, 6.87, 3.22], [8.35, 1.06, 4.48], [6.21, 2.83, 9.02], [7.85, 10.45, 6.83], [1.4, 9.58, 9.88], [6.43, 5.1, 10.77], [10.64, 3.26, 0.5], [3.48, 0.52, 2.76], [2.7, 2.62, 0.86], [2.87, 4.84, 8.68], [8.76, 3.88, 9.35], [2.65, 7.48, 5.35], [4.97, 4.15, 2.1], [5.28, 7.88, 0.48], [1.12, 9.98, 1.94]], "Y": [[0.34, 1.8, 5.61], [4.44, 10.86, 10.66], [7.53, 7.62, 5.11], [7.72, 7.45, 8.87]]}}, "density": {"method": "The volume that VASP's r²SCAN+rVV10 gave after the learned potential's quench.", "known_error": "It was 4% from the measured density (root mean square) in 45 oxide glasses and dense films.", "g_per_cm3": 2.8}, "thermal_conductivity": {"method": "Calculated by the harmonic theory of Allen and Feldman, in r²SCAN+rVV10 without spin, by our plane-wave PAW DFT code. That relaxed the cell's atoms again at its volume, to 0.003 eV/Å, and found its force constants by perturbation theory, at 500 eV and Γ. They were interpolated to 4×4×4 wavevectors, with the long-ranged forces of the Born charges. A mode's diffusivity sums its couplings to the others by the heat flux, and we gave that sum's delta function a Gaussian's standard deviation of 1.4 meV, which is four spacings of the lower half of the modes. The modes have Bose–Einstein statistics, and the structure is frozen at every temperature. Anharmonicity, the long free paths of sound waves, any electrons' heat and a film's interfaces are left out.", "known_error": "It usually reads low, and it failed its check on films. For about 55 bulk oxide glasses at room temperature, it gave a median 0.8 of the measured value, and 0.65 to 1.1 for eight in ten. About a quarter of those were measured as diffusivities, which we multiplied by our own heat capacities. For 19 oxide and nitride films the median was 0.8 too, but that range was 0.5 to 1.6, and it predicted the changes between one laboratory's films no better than assuming none. In–Zn and In–Ga–Zn oxides read 0.45 to 0.75, and no oxide of Hf or Zr could be checked. Other temperatures are nearly unchecked, and the cold values can be much lower still, as Si₃N₄'s was at 100 K.", "cautions": ["Some of these results are doubtful; see the notes after them."], "at_300_k_w_per_m_k": 0.852, "along_x_y_and_z_at_300_k_w_per_m_k": [0.925, 0.818, 0.812], "by_temperature_w_per_m_k": {"100 K": 0.432, "150 K": 0.597, "200 K": 0.711, "250 K": 0.792, "300 K": 0.852, "400 K": 0.933, "500 K": 0.984, "600 K": 1.02}, "notes_on_the_results": {"cautions": ["In this cell, some interpolated modes away from Γ are imaginary, and are left out."]}}, "dielectric_response": {"method": "Perturbation theory in r²SCAN+rVV10 by our DFT code, on a shifted 2×2×2 mesh, with the ions' part from the harmonic modes at Γ. One soft mode can dominate that part in a cell.", "known_error": "These weren't themselves checked against measurements. In 356 oxide cells both constants were a median 2% above those of a method in VASP, whose static constant erred by about 25% against measured oxides. That one was 1.6 to 1.8 times too high for five of nine films with much La or Zr, and only 0.4 to 0.6 of the four highest measured constants, those of Nb₂O₅, SrTa₂O₆, LaLuO₃ and a bismuth borate.", "electronic_dielectric_constant": 2.49, "static_dielectric_constant": 6.72, "mean_born_charges_e": {"Mg": 2.06, "O": -1.71, "Si": 3.19, "Y": 3.48}}, "run_times": ["r²SCAN+rVV10 relaxation, perturbation theory with a field and Allen–Feldman sums in our DFT code (100 atoms): 373 s on 16 vCPUs (AMD EPYC)."]}